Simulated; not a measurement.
{"formula": "Cs2Hg6S7", "space_group": "P4_2nm", "property": "relaxed structure and ground state", "method": {"name": "revPBE+D3", "program": "dft", "in_general": "The crystal is relaxed with density functional theory in a plane-wave PAW code, using revPBE+D3, with spin. That is revPBE, a GGA functional, with the D3(BJ) correction for dispersion forces. DFT starts from a learned potential's guess (PET-MAD or PET-OMat) where that lies near the starting structure, and from the starting structure too where the guess goes far. A few collinear magnetic orders are tried wherever a moment survives, and the relaxation keeps the starting symmetry unless such an order lowers it. All this is at 0 K, for perfectly ordered crystals, without zero-point energy, spin–orbit coupling or a Hubbard U."}, "values": {"volume_Å3_per_atom": 27.48, "density_g_per_cm3": 6.82, "formation_energy_eV_per_atom": -0.444, "band_gap_eV": 0.78, "least_direct_gap_eV": 0.78, "magnetic_order": "none"}, "structure": {"cell": {"a": 14.055, "c": 4.174}, "sites": [["Cs", "4c", 0.1687, 0.1687, 0], ["Hg", "4c", 0.4007, 0.4007, 0.0956], ["Hg", "8d", 0.0751, 0.6508, 0.0066], ["S", "2a", 0, 0, 0.2706], ["S", "4c", 0.3165, 0.3165, 0.5028], ["S", "8d", 0.0201, 0.3054, 0.5057]], "relaxed_in": "revPBE+D3", "starting_structure": "a measured one from the Crystallography Open Database", "before_relaxation": {"space_group": "P4_2nm", "cell": {"a": 14.063, "c": 4.189}, "sites": [["Cs", "4c", 0.1689, 0.1689, 0], ["Hg", "4c", 0.4008, 0.4008, 0.1013], ["Hg", "8d", 0.0741, 0.6525, 0.0085], ["S", "2a", 0, 0, 0.2851], ["S", "4c", 0.3172, 0.3172, 0.5038], ["S", "8d", 0.0207, 0.308, 0.5071]]}}, "measured": ["Measured at 215 K: a = 14.063 Å and c = 4.189 Å (Bugaris and Ibers, Acta Crystallographica E, 2008; COD 2219453). The relaxed volume is 0.5% smaller. In the measured cell, the relaxed fractional coordinates put every atom within 0.05 Å of its measured place."], "notes_on_the_results": {"notes": ["Relaxed Cs₂Hg₆S₇: space group P4_2nm, 30 atoms in the primitive cell, 27.48 Å³ per atom, 6.82 g/cm³", "Neighbours: Cs has 7 S at 3.51 to 3.61 Å. Hg1 has 3 S (1 at 2.39, 1 at 2.40 and 1 at 2.99 Å, the nearest two 169° apart) [HgS₃, flat, with angles of 90, 101 and 169°; 3 more S at 3.37 to 3.44 Å]. Hg2 has 4 S at 2.49 to 2.78 Å [HgS₄, with angles of 95, 104, 110 and 122°]. S1 has 2 Hg at 2.40 Å (111° apart) and 2 Cs at 3.54 Å. S2 has 4 Hg (1 at 2.39, 2 at 2.78 and 1 at 2.99 Å) and 2 Cs at 3.60 and 3.61 Å. S3 has 3 Hg (1 at 2.49, 1 at 2.55 and 1 at 2.56 Å) and 2 Cs at 3.51 and 3.54 Å. The shortest Hg–Hg distance is 3.92 Å.", "Formation energy: −0.444 eV per atom, from bcc Cs (space group Im-3m), bcc Hg (space group Im-3m; revPBE+D3 puts this form 12 meV per atom lower than α-Hg) and orthorhombic S₈ (space group Fddd).", "Magnetism: no moments survive from a start with parallel spins.", "Band gap (revPBE+D3): 0.78 eV, direct, at Γ."]}, "run_times": {"this_calculation": ["revPBE+D3 single point, 3 runs (30 atoms): from 34 s (48 k-points) to 45 s (81 k-points) on 4 vCPUs (AMD EPYC), summing to 2.0 min.", "revPBE+D3 relaxation (30 atoms, 20 k-points, 6 steps): 35 s on 16 vCPUs (Intel Xeon).", "revPBE+D3 single point with band energies (30 atoms, 32 k-points, bands at 45 k-points): 1.8 min on 16 vCPUs (Intel Xeon).", "revPBE+D3 single point with band energies, 2 runs (30 atoms, 32 k-points): 26 s (bands at 3 k-points) and 36 s (bands at 10 k-points) on 4 vCPUs (AMD EPYC).", "s-dftd3, D3 dispersion energies at several volumes (30 atoms): 1 s on 4 vCPUs (AMD EPYC).", "Together these used 49 vCPU-minutes."]}}